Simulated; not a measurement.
{"formula": "K3VCl7", "space_group": "Cm", "property": "orbital make-up of the electronic states", "method": {"name": "r²SCAN+U+rVV10 (U = 1 eV on V), with Löwdin's projections of the states", "program": "our DFT code", "known_error": "In our tests on eleven compounds of Cr to Ni, VASP's U, which acts on other orbitals than our DFT code's, gave the d states 1 to 9 points more of the valence edge, in one made the lowest empty state another band's, and moved the d states' centre up by up to 0.4 eV and the anion's p down by up to 0.6 in the five where those were compared, while another choice of orbitals often changes a share by 10 to 60% of itself."}, "notes": ["Our DFT code projects the states on free atoms' orbitals, made orthogonal by Löwdin's method, and our own script averages over energy, so counts and shares are approximate.", "A shell's centre is the mean energy of the middle 80% of its filled states, over all its element's atoms, and its marks are the means around their 10% and 90% points. Its count includes its share of the bonds, so a formally empty shell has one too.", "Energies are from the valence-band top, and states are counted down to −17 eV. A shell may have gaps between its marks, so its centre is a mean and needn't be a level. Weight in a distant band can pull a mark far out, and the centre too.", "The U lowers the filled states of the shell that it acts on and raises the empty ones, so these figures depend on its size.", "The shares of the highest filled and the lowest empty state are means over any states that are degenerate with them. Those within 0.3 eV can differ, since a flatter band nearby can outweigh that state.", "The rest of the states lies in shells that aren't named, such as most elements' outer s, or in no orbital, as between the atoms. Most metals' empty p shells aren't projected on, so their neighbours' counts and shares take in part of that weight.", "The remaining notes are on the crystal's structure and ground state.", "In our tests on five chlorides and bromides, the gap in r²SCAN with a U was up to 1.5 eV too narrow.", "r²SCAN+U+rVV10 can choose the wrong magnetic order, or give one to a crystal that really has none.", "A U can give moments to a compound with one d electron that really has none, as it does the metal SrVO₃, and VO₂, whose ions really pair."], "caution": "The crystal's structure or ground state is in some doubt; see the notes after the results.", "values": {"filled_shells": {"K 3p": {"electrons_per_atom": 6.0, "centre_eV": -11.8, "lower_mark_eV": -11.9, "upper_mark_eV": -11.6}, "V 3d": {"electrons_per_atom": 3.3, "centre_eV": -2.62, "lower_mark_eV": null, "upper_mark_eV": -0.2}, "Cl 3p": {"electrons_per_atom": 5.5, "centre_eV": -1.7, "lower_mark_eV": -3.4, "upper_mark_eV": -0.4}}, "shares_within_0.3_eV_of_the_valence_band_top_percent": {"Cl 3p": 80, "V 3d": 18, "the rest": 2}, "shares_within_0.3_eV_of_the_conduction_band_bottom_percent": {"V 3d": 75, "Cl 3p": 24, "the rest": 2}, "shares_of_the_highest_filled_state_percent": {"Cl 3p": 68, "V 3d": 31, "the rest": 2}, "shares_of_the_lowest_empty_state_percent": {"V 3d": 81, "Cl 3p": 16, "the rest": 2}, "other_spins_edge_below_the_valence_band_top_eV": 0.17, "other_spins_edge_above_the_conduction_band_bottom_eV": 0.87, "top_and_bottom_have_opposite_spins": false}, "structure": {"cell": {"a": 8.63, "b": 9.288, "c": 8.051, "beta": 107.75}, "sites": [["K", "2a", 0, 0, 0], ["K", "4b", 0.069, 0.2719, 0.551], ["V", "2a", 0.4853, 0, 0.0631], ["Cl", "2a", 0.3542, 0, 0.2871], ["Cl", "2a", 0.6128, 0, 0.8475], ["Cl", "2a", 0.8838, 0, 0.6013], ["Cl", "4b", 0.1545, 0.322, 0.2082], ["Cl", "4b", 0.3067, 0.1733, 0.9062]], "relaxed_in": "r²SCAN+U+rVV10 (U = 1 eV on V)", "starting_structure": "a calculated one from the Alexandria database"}, "ground_state": {"method": "r²SCAN+U+rVV10", "program": "our DFT code", "energy_above_hull_meV_per_atom": 77, "magnetic_order": "ferromagnetic", "kind_of_order_is_decided_in_this_method": false}, "notes_on_the_results": {"notes": ["Part of V 3d lies far down, among the s bands, which pull its lower mark down to −5.7 eV, so that isn't given as a value.", "The highest energy at which K 3p holds most of the states is −11.49 eV, and the next band begins 7.40 eV above that.", "The remaining notes are on the crystal's structure and ground state.", "The crystal's relaxation moved far from the starting structure.", "The magnetic order is undecided, since the lowest states are too close to rank with confidence.", "The electrons with a U may settle in several states, and this is the lowest that a search found in this cell."]}, "run_times": {"this_property": ["Our DFT code, r²SCAN+U+rVV10 single point with density of states (11 atoms, 4×4×4 k-mesh, 648-point k-mesh for the density of states, spin-polarised): 1.9 min on 16 vCPUs (Intel Xeon)."]}}